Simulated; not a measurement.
{"formula": "RbTlCdBr6", "space_group": "P312", "property": "spin–orbit splittings at the band edges", "method": {"name": "r²SCAN with spin–orbit coupling", "program": "dft", "known_error": "In our tests on 11 semiconductors with no atom heavier than tellurium, r²SCAN's split-off energies were typically 5% under the measured ones (in Carrier and Wei, arXiv:cond-mat/0403409), while its gaps are usually too narrow, and its spin splittings have had only one test against measurement (Sakano et al., arXiv:1205.3005)."}, "notes": ["The bands, and so the gap, were made self-consistent with spin–orbit coupling, with no atom moved.", "The remaining notes are on the crystal's structure and ground state.", "The gap of a halide in r²SCAN+rVV10 is typically 25 to 35% too narrow, by our tests.", "With spin–orbit coupling a gap in r²SCAN+rVV10 is usually too narrow, so it needn't be nearer the real one than the gap without."], "values": {"r²SCAN_gap_without_the_coupling_eV": 2.02, "r²SCAN_gap_with_the_coupling_eV": 1.9, "valence_top_at": "A", "conduction_bottom_at": "Γ", "valence_spin_splitting_meV": 0, "valence_spin_splitting_coefficient_α_eV_Å": "under 0.05", "conduction_spin_splitting_meV": 0, "conduction_spin_splitting_coefficient_α_eV_Å": "under 0.05"}, "structure": {"cell": {"a": 7.13, "c": 7.357}, "sites": [["Rb", "1a", 0, 0, 0], ["Tl", "1d", "1/3", "2/3", 0.5], ["Cd", "1f", "2/3", "1/3", 0.5], ["Br", "6l", 0.0007, 0.3728, 0.2808]], "relaxed_in": "r²SCAN+rVV10", "starting_structure": "a calculated one from the Alexandria database"}, "ground_state": {"method": "r²SCAN+rVV10", "program": "dft", "energy_above_hull_meV_per_atom": 31, "magnetic_order": "none"}, "notes_on_the_results": {"notes": ["Without the coupling, neither edge is a threefold level that lies clear of the other bands, so no split-off energy is given.", "Spins at the valence edge: the band's two branches lie within 1 meV of each other. Near A they have no splitting that is linear in k, or one with a coefficient under 0.05 eV Å. The fit gives about 0.018, which is too small to be resolved here.", "Spins at the conduction edge: the band's two branches lie within 1 meV of each other. Near Γ they have no splitting that is linear in k, or one with a coefficient under 0.05 eV Å. The fit gives about 0.037, which is too small to be resolved here."]}, "run_times": {"this_property": ["r²SCAN single point, 2 runs (9 atoms): 7 s (48 k-points) and 26 s (150 k-points) on 4 vCPUs (Intel Xeon).", "r²SCAN single point with band energies, 2 runs (9 atoms, 48 k-points): 23 s (bands at 14 k-points) and 25 s (bands at 34 k-points) on 4 vCPUs (Intel Xeon).", "r²SCAN+SOC single point with band energies (9 atoms, 48 k-points, with a search for the band edges over many further k-points): 32 s on 16 vCPUs (Intel Xeon).", "Together these used 14 vCPU-minutes."]}}